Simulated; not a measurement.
{"formula": "CaAg2Se2", "space_group": "P-3m1", "property": "relaxed structure and formation energy", "method": {"name": "r²SCAN", "program": "dft", "known_error": "On compounds other than oxides and halides in our tests, it missed measured formation enthalpies by 0.06 eV per atom and volumes by 1.6% on average. Its competing phases and elements may have used any of our builds. Put on one zero, their energies agreed within 0.13 meV per atom in nine of ten, but about one magnetic run in fifty ended in another state."}, "notes": ["A learned potential took the relaxation's first steps, and DFT finished it. No distortion of lower symmetry was looked for, except any that an order of spins or orbitals brings, so the crystal may be unstable against one.", "The hull is built from a list of measured and predicted phases of these elements, in the same method. Most of those were relaxed by a learned potential and then loosely by DFT, which in a few left the potential's cell as it was.", "In our tests the cohesive energies of 22 transition metals missed by 0.4 eV per atom on average, and a compound carries its elements' errors in proportion.", "The formation energy is relative to fcc Ag, fcc Ca and trigonal Se.", "Our list of phases has no other structure of this formula, so none was compared.", "r²SCAN puts Cu's and Ag's filled d levels too high, so such a compound's gap is typically 0.6 to 1.1 eV too narrow, and can close."], "structure": {"cell": {"a": 4.332, "c": 7.12}, "sites": [["Ag", "2d", "1/3", "2/3", 0.3885], ["Ca", "1a", 0, 0, 0], ["Se", "2d", "1/3", "2/3", 0.7746]], "relaxed_in": "r²SCAN", "before_relaxation": {"source": "a calculated one, made by putting other elements into a structure from the Materials Project or the Crystallography Open Database and relaxing it with the learned potential PET-OMat", "space_group": "P-3m1", "cell": {"a": 4.366, "c": 7.156}, "sites": [["Ag", "2d", "1/3", "2/3", 0.3847], ["Ca", "1a", 0, 0, 0], ["Se", "2d", "1/3", "2/3", 0.7737]]}}, "values": {"formation_energy_eV_per_atom": -0.995, "energy_above_hull_meV_per_atom": 14, "cohesive_energy_eV_per_atom": 3.57, "band_gap_eV": 1.04, "gap_is_direct": true, "least_direct_gap_eV": 1.04, "density_g_per_cm3": 5.94, "volume_Å3_per_atom": 23.15, "magnetic_order": "none", "dimensions_of_bonding": 3, "is_polar": false, "nearest_neighbours_Å": {"Ag–Se": 2.75, "Ca–Se": 2.97}, "neighbours": {"Ag": "4 Se (1 at 2.75 and 3 at 2.76 Å) and 3 Ag at 2.96 Å [AgSe₄ tetrahedron, angles 104 to 115°]", "Ca": "6 Se at 2.97 Å [CaSe₆ octahedron, angles 86 to 94°]", "Se": "4 Ag (1 at 2.75 and 3 at 2.76 Å) and 3 Ca at 2.97 Å"}, "shortest_distances_of_other_pairs_Å": {"Ag–Ca": 3.73}, "lowest_mixture_of_other_formulas": [{"formula": "Ag2Se", "space_group": "P2_12_12_1", "share_of_atoms": 0.6, "formation_energy_eV_per_atom": -0.132, "structure_is_from": "the Materials Project"}, {"formula": "CaSe", "space_group": "Fm-3m", "share_of_atoms": 0.4, "formation_energy_eV_per_atom": -2.324, "structure_is_from": "the Materials Project"}], "energy_above_that_mixture_meV_per_atom": 14}, "notes_on_the_results": {"notes": ["Through its 4 Se, Ag shares edges with 3 Ag and 3 Ca, and corners with 6 Ag (Ag–Se–Ag 104°) and 6 Ca. Through its 6 Se, Ca shares edges with 6 Ag and 6 Ca, and corners with 12 Ag.", "The relaxed crystal is itself among the listed phases, one from Alexandria.", "No moments survive from a start with parallel spins.", "The band gap is direct, at Γ. The valence bands are as high at a point near k = (0.07, 0.07, 0), to within 0.01 eV. Here k is in the reciprocal axes of the conventional cell."]}, "run_times": {"relaxation_and_ground_state": ["The learned potential PET-MAD, first guess at the structure, which DFT may not use (5 atoms): 16 s on 4 vCPUs (Intel Xeon).", "r²SCAN single point, 2 runs (5 atoms): 10 s (108 k-points, spin-polarised) and 12 s (450 k-points) on 4 vCPUs (AMD EPYC).", "r²SCAN relaxation (5 atoms, 108 k-points, 5 steps): 12 s on 4 vCPUs (AMD EPYC).", "r²SCAN single point with band energies, 2 runs (5 atoms, 108 k-points): 7 s (bands at 14 k-points) and 10 s (bands at 69 k-points) on 4 vCPUs (AMD EPYC).", "Together these used 4.5 vCPU-minutes."]}}